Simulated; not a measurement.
{"formula": "Ag2InAlSe4", "space_group": "I-4", "property": "self-trapping of a carrier as a small polaron", "of": {"carrier": "electron"}, "method": {"name": "r²SCAN+rVV10 supercell at one k-point, searched from several distortions in PBEsol, with the carrier's self-interaction avoided by taking its energy from an orbital of the distorted, neutral cell and its forces from a run with a twentieth of it, and corrected for the cell's size", "program": "VASP 6.6.1, with our DFT code for the permittivities, and pydefect 0.10.1 for the correction", "known_error": "In 34 cases in oxides and halides, of which only three were free holes, it agreed with measurement on whether a carrier traps itself."}, "notes": ["A starting distortion around a single atom was calculated for In, and for no other element.", "Only a few of the crystal's bonds and sites were distorted, so a trap elsewhere isn't ruled out.", "The remaining notes are on the crystal's structure and ground state.", "r²SCAN+rVV10 puts Cu's and Ag's filled d levels too high, so such a compound's gap is typically 0.6 to 1.1 eV too narrow, and can close."], "values": {"trapping_energy_eV": 0.0}, "structure": {"cell": {"a": 6.051, "c": 11.316}, "sites": [["Ag", "2a", 0, 0, 0], ["Ag", "2c", 0, 0.5, 0.25], ["In", "2b", 0, 0, 0.5], ["Al", "2d", 0, 0.5, 0.75], ["Se", "8g", 0.2292, 0.2652, 0.632]], "relaxed_in": "r²SCAN+rVV10", "starting_structure": "a calculated one from the Materials Project"}, "ground_state": {"method": "r²SCAN+rVV10", "program": "our DFT code", "energy_above_hull_meV_per_atom": 1, "magnetic_order": "none"}, "notes_on_the_results": {"notes": ["The supercell has 48 atoms, and its images lie 11.1 Å apart. In that cell, at one mean-value k-point, away from Γ, VASP relaxed one starting distortion with PBEsol, in which it never bound the electron, and then that one with r²SCAN+rVV10. In r²SCAN+rVV10, at that k-point, the undistorted cell's lowest empty orbital is 58% on Se, 22% on In and 16% on Ag, counting only what lies within spheres about the atoms, which would miss much of it if it is s-like.", "No self-trapped electron was found. Held on a single In (one with 4 Se neighbours), it costs 0.93 eV more than a free electron at the conduction-band bottom, and is on the verge of spreading out. So the trapping energy is given as 0. A large polaron, wider than the cell, isn't ruled out."]}, "run_times": {"this_property": ["Our DFT code, r²SCAN single point, 2 runs (8 atoms): 12 s (200 k-points) and 14 s (4×4×4 k-mesh) on 4 vCPUs.", "Our DFT code, r²SCAN single point with band energies, 2 runs (8 atoms, 4×4×4 k-mesh): 11 s (bands at 62 k-points) and 13 s (bands at 3 k-points) on 4 vCPUs.", "Our DFT code, r²SCAN DFPT Γ-point phonons, permittivity and Born charges with their ground state (8 atoms, 5×5×5 k-mesh, 8×8×8 k-mesh for the density and further k-points of its own for the field's response): 3.4 min on 4 vCPUs (AMD EPYC).", "pydefect, finite-size charge corrections, 2 runs: 2 s each on 4 vCPUs (AMD EPYC)."]}}